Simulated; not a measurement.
{"formula": "NpO2(IO3)", "space_group": "Pna2_1", "property": "dielectric response", "method": {"name": "r²SCAN finite displacements for the vibrations and the Born charges, by forces and Berry phases, and HSE06 perturbation theory for the electronic permittivity, at 0 K, in its magnetic order", "program": "dft", "known_error": "In our tests of this method on magnetic insulators in which HSE06 gave a value, most of them with a U, the electronic permittivity was typically 5% from the measured one (12 crystals, whose mean errors reached 10%), and the static one typically 7% (15, many measured at room temperature, whose mean errors reached 21%)."}, "notes": ["Perturbation theory here doesn't take r²SCAN with spin, so the electronic permittivity is HSE06's, on the same structure.", "The indices and the reflectance, at normal incidence, hold well below the gap and above the vibrations, and the polarisability is by Clausius and Mossotti's relation. A single permittivity is a mean over directions, and the single index and the reflectance follow from the mean electronic permittivity. The principal indices are listed lowest first, and the birefringence is their spread.", "Tensors have x along a and y in the plane of a and b, and a Born tensor is that of the atom at its site's listed position, with a row for each direction of the field. An element's sites are numbered in the structure's order.", "The listed frequencies are harmonic, at Γ and transverse, with each degenerate set given once. Stability away from Γ wasn't calculated.", "The static permittivity is for a cell that keeps its shape, so it leaves out any part from a piezoelectric strain.", "The values leave out spin–orbit coupling.", "The remaining notes are on the crystal's structure and ground state.", "A partly filled 5f shell has several states in r²SCAN, and a calculation can end in one that is up to 0.1 eV per atom above the lowest, with another gap and another ranking of the magnetic orders.", "The ground state's moments on neptunium are the spins alone, without the orbital moments that spin–orbit coupling brings. The real moments on neptunium, and their order, may be quite different, or they may vanish.", "r²SCAN puts the filled 5f levels of neptunium too high and the empty ones too low, so the real gap may be much wider than r²SCAN's, as it was by 1.5 to 2 eV in our tests of three dioxides.", "With spin–orbit coupling a gap in r²SCAN is usually too narrow, so it needn't be nearer the real one than the gap without.", "r²SCAN can choose the wrong magnetic order, or give one to a crystal that really has none."], "caution": "The crystal's structure or ground state is in some doubt; see the notes after the results.", "structure": {"cell": {"a": 13.911, "b": 6.029, "c": 5.582}, "sites": [["Np", "4a", 0.0296, 0.249, 0], ["I", "4a", 0.2184, 0.509, 0.491], ["O", "4a", 0.0126, 1.0062, 0.1931], ["O", "4a", 0.0459, 0.49, 0.7896], ["O", "4a", 0.141, 0.7395, 0.4189], ["O", "4a", 0.1739, 0.3133, 0.2701], ["O", "4a", 0.176, 0.1012, 0.83]], "relaxed_in": "r²SCAN", "starting_structure": "a measured one from the Crystallography Open Database"}, "values": {"static_permittivity": 8.17, "electronic_permittivity": 3.53, "ionic_permittivity": 4.64, "refractive_index": 1.88, "principal_refractive_indices": [1.837, 1.863, 1.938], "birefringence": 0.101, "reflectance_below_the_gap": 0.093, "electronic_polarisability_Å3_per_formula_unit": 12.8, "static_permittivity_tensor": [[8.36, 0, 0], [0, 8.58, 0], [0, 0, 7.57]], "electronic_permittivity_tensor": [[3.47, 0, 0], [0, 3.75, 0], [0, 0, 3.37]], "born_charges_e": [{"site": "Np", "mean": 5.47, "tensor": [[4.82, 0.16, -0.25], [0.04, 6.24, -0.83], [-0.04, -1.27, 5.35]]}, {"site": "I", "mean": 3.41, "tensor": [[3.73, 0.16, -0.26], [1.03, 3.62, 0.39], [0, 0.78, 2.88]]}, {"site": "O1", "mean": -1.97, "tensor": [[-0.83, -0.52, 0.35], [-0.48, -2.93, 1.82], [0.44, 1.85, -2.14]]}, {"site": "O2", "mean": -2.02, "tensor": [[-1.14, -0.01, 0.27], [-0.03, -2.54, 1.77], [0.25, 1.82, -2.37]]}, {"site": "O3", "mean": -1.55, "tensor": [[-2.42, 0.69, 0.02], [0.61, -1.37, 0.32], [0.29, -0.16, -0.86]]}, {"site": "O4", "mean": -1.69, "tensor": [[-1.46, -0.16, -0.57], [-0.51, -1.8, -1.39], [-0.48, -0.77, -1.81]]}, {"site": "O5", "mean": -1.66, "tensor": [[-2.71, 0.95, -0.38], [0.62, -1.23, 0.15], [0.13, -0.04, -1.05]]}], "infrared_active_frequencies_cm-1": [38, 57, 59, 66, 68, 80, 84, 93, 99, 103, 105, 117, 120, 122, 137, 138, 152, 153, 157, 168, 184, 190, 195, 198, 208, 220, 233, 239, 243, 259, 265, 275, 286, 294, 294, 320, 332, 335, 339, 344, 348, 357, 405, 410, 412, 603, 679, 683, 724, 730, 735, 739, 739, 760, 773, 806, 806, 810, 834, 834], "permittivity_that_each_adds": [0.0, 0.07, 0.01, 0.12, 0.19, 0.23, 0.01, 0.07, 0.21, 0.0, 0.14, 0.0, 0.02, 0.09, 0.01, 0.27, 0.04, 0.01, 0.0, 0.07, 0.02, 0.01, 0.47, 0.01, 0.01, 0.07, 0.27, 0.0, 0.24, 0.02, 0.02, 0.0, 0.35, 0.0, 0.01, 0.02, 0.05, 0.0, 0.11, 0.04, 0.04, 0.11, 0.0, 0.11, 0.0, 0.06, 0.16, 0.0, 0.18, 0.29, 0.04, 0.12, 0.08, 0.01, 0.16, 0.0, 0.0, 0.0, 0.0, 0.0], "other_optical_frequencies_cm-1": [32, 61, 96, 99, 106, 114, 129, 149, 192, 211, 231, 243, 274, 340, 377, 401, 605, 725, 765, 810, 838], "highest_polar_longitudinal_frequency_cm-1": 874}, "ground_state": {"method": "r²SCAN", "program": "dft", "energy_above_hull_meV_per_atom": 2, "magnetic_order": "ferromagnetic", "kind_of_order_is_decided_in_this_method": false}, "notes_on_the_results": {"notes": ["Of the 4.64 that the ions add to the mean permittivity, 0.47 comes from the vibration at 195 cm⁻¹ (kinetic energy 77% O and 18% I). The lowest vibration that adds 0.1 or more is at 66 cm⁻¹ (44% I, 40% O and 16% Np), and adds 0.12. The polar vibrations' mean frequency, weighted by what each adds and taken over inverse squares, is 147 cm⁻¹. That leaves out those under 66 cm⁻¹, which together add only 0.08.", "The lowest optical vibration's kinetic energy is 78% Np and 16% O, and the highest one's 88% O and 12% I.", "For comparison, the crystal was relaxed again and calculated wholly in PBEsol, with a U of 4 eV on Np. Its volume there is 2.3% smaller. Its gap on the k-mesh is then 3.33 eV. That gives a mean electronic permittivity of 4.08 and a static one of 9.11, with the lowest vibration at 31 cm⁻¹. That relaxation, and any run in PBEsol with phonons or Berry phases, count in this record's times, but not in its values.", "The remaining notes are on the crystal's structure and ground state.", "The magnetic order is undecided, since the lowest states are too close to rank with confidence."]}, "run_times": {"this_property": ["r²SCAN finite-difference Γ-point phonons with their ground state (28 atoms, 32 k-points, spin-polarised): 70 min on 16 vCPUs (Intel Xeon).", "r²SCAN single point with Berry-phase polarisation, 43 runs (28 atoms, 90 k-points, spin-polarised): 5.2 to 46 min each on 16 vCPUs, summing to 12 h.", "HSE06 single point (28 atoms, 12 k-points, spin-polarised): 26 min on 16 vCPUs (Intel Xeon).", "HSE06 DFPT permittivity and Born charges with their ground state (28 atoms, 12 k-points, spin-polarised): 95 min on 32 vCPUs (Intel Xeon).", "PBEsol+U single point, 2 runs (28 atoms, 24 k-points, spin-polarised): 2.9 to 5.6 min each on 4 vCPUs (Intel Xeon).", "PBEsol+U single point, 2 runs (28 atoms, spin-polarised): 1.7 min (24 k-points) and 2.6 min (80 k-points) on 16 vCPUs.", "PBEsol+U search for the lowest filling of the orbitals (28 atoms, 8 k-points, spin-polarised, light settings): 10 min on 4 vCPUs (Intel Xeon).", "PBEsol+U relaxation (28 atoms, 24 k-points, spin-polarised, 7 steps): 4.1 min on 16 vCPUs (Intel Xeon).", "PBEsol+U single point with band energies, 2 runs (28 atoms, 80 k-points, spin-polarised): 2.2 min (bands at 4 k-points) and 3.3 min (bands at 47 k-points) on 16 vCPUs (Intel Xeon).", "PBEsol+U DFPT Γ-point phonons, permittivity and Born charges with their ground state (28 atoms, 24 k-points, 96-point k-mesh for the field's response in a reduced basis, spin-polarised): 84 min on 16 vCPUs (Intel Xeon).", "Together these used 291 vCPU-hours."]}}